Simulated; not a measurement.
{"formula": "ScTiSbO6", "space_group": "P-31c", "property": "large polarons", "method": {"name": "r²SCAN, by Fröhlich's model and Feynman's solution of it, from the band masses, the Born charges and the vibrations at Γ", "program": "dft", "known_error": "In our tests on six simple semiconductors and halides, the electrons' coupling lay within 20% of the value that follows from measurements in five (listed by Devreese, arXiv:cond-mat/0004497) and was half of it in CuCl (whose measured phonon we took from memory), and holes, edges of d or f bands and compounds of Pb, Bi or Po weren't tested."}, "notes": ["Spin–orbit coupling is left out. Where an edge is made of the levels of Sb, other than s levels, it can change that carrier's mass severalfold, and the other values change with the mass.", "Masses are in electron masses, at the polar phonons' energy from each band edge, and α is the Fröhlich coupling. The model leaves out short-range forces, which can trap a carrier whatever its α.", "Here k is in the reciprocal vectors of the cell that is given.", "The remaining notes are on the crystal's structure and ground state.", "In a wide-gap oxide of Ti, V, Nb, Ta, Mo or W, the gap in r²SCAN is typically 0 to 15% below the measured edge of absorption, by our tests."], "structure": {"cell": {"a": 5.103, "c": 9.12}, "sites": [["Sc", "2b", 0, 0, 0], ["Ti", "2c", "1/3", "2/3", 0.25], ["Sb", "2d", "2/3", "1/3", 0.25], ["O", "12i", 0.0025, 0.3497, 0.1334]], "relaxed_in": "r²SCAN", "starting_structure": "a calculated one from the Alexandria database"}, "values": {"electron_frohlich_coupling": 3.04, "electron_polaron_binding_meV": 247, "electron_polaron_mass_m_e": 3.9, "hole_frohlich_coupling": 5.28, "hole_polaron_binding_meV": null, "hole_polaron_mass_m_e": null, "mean_longitudinal_polar_phonon_meV": 78}, "ground_state": {"method": "r²SCAN", "program": "dft", "energy_above_hull_meV_per_atom": 58, "magnetic_order": "none"}, "notes_on_the_results": {"notes": ["ε∞ is 4.77 and ε₀ is 27.6, and 1/ε∞ − 1/ε₀, as a mean over directions, is 0.174. The longitudinal polar modes that screen most lie between 45 and 93 meV.", "Electrons, at M: the conductivity mass is 1.9, and α uses ⟨√m⟩² = 1.7. Summed over the polar modes, α is 3.04, and with a mean phonon of 78 meV the length √(ħ/2mω) is 5.4 Å. The polaron is bound by 247 meV, and its mass is 3.9. With the band's anisotropy, the coupling adds to the polaron's mass, to first order, as α = 3.42 would in a round band. By direction and band, the masses run from about 0.80 to 3.4 or more, so one mass stands for them only roughly. So heavy a carrier, with so short a length, may really be a small polaron, which this model doesn't describe. Another valley at Γ, 0.13 eV further from the gap, is left out.", "Holes, at a point near k = (0.17, 0, 0): the conductivity mass is 3.7, and α uses ⟨√m⟩² = 5.5. Summed over the polar modes, α is 5.28, and with a mean phonon of 80 meV the length √(ħ/2mω) is 3.0 Å. The polaron is bound by 456 meV, and its mass is 30. With the band's anisotropy, the coupling adds to the polaron's mass, to first order, as α = 7.73 would in a round band. By direction and band, the masses run from about 1.2 to 19 or more, so one mass stands for them only roughly. The polaron's binding and mass count as no value, and α is rough, since the length is too short for a model that treats the crystal as a continuum.", "Each band within 0.12 eV of an edge is calculated out to 0.4 Å⁻¹ from it, and interpolated smoothly between the calculated directions. The conductivity mass is from the carriers' mean squared speed in those bands, by Boltzmann's weights. Their kT is set to two fifths of the phonons' energy, so that a parabolic band's current would be carried at that energy.", "For the coupling and the range of masses, a band is taken as a parabola in each direction, which understates α and the polaron's mass where it flattens further out. Where it doesn't reach the phonons' energy, the parabola is fitted where it comes nearest to that, and is rough. In the coupling, a split-off band counts by its Boltzmann factor at 300 K, or is left out if it's over 0.04 eV away and flat in some direction. A polaron's mass is the conductivity mass times the factor that Feynman's whole solution gives for the ellipsoid that best fits its band."]}, "run_times": {"this_property": ["r²SCAN DFPT Γ-point phonons, permittivity and Born charges with their ground state (18 atoms, 48 k-points, further k-points of its own for the field's response): 26 s on 16 vCPUs (AMD EPYC).", "r²SCAN single point with band energies, 2 runs (18 atoms, 48 k-points): 15 s (bands at 98 k-points) and 19 s (bands at 204 k-points) on 16 vCPUs (Intel Xeon).", "r²SCAN single point with band energies, 3 runs (18 atoms, 48 k-points): from 10 s to 12 s (both of those: bands at 3 k-points) on 4 vCPUs (Intel Xeon), summing to 33 s.", "Together these used 18 vCPU-minutes."]}}